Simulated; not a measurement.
{"material": "amorphous SiO₂/largely crystalline HfO₂ with an oxide layer of 50% In and 50% Sr", "family": "dipole layers between amorphous silica and largely crystalline hafnia", "design": {"dopant": "Sr", "codopant": "In", "share": 50}, "added_cations_1e14_per_cm2": {"In": 3.63, "Sr": 3.63}, "method": "Learned potentials made this structure. NEP89 quenched the two films, and PET-MAD relaxed them, and then, with every mass set to 25 u, melted the middle of the stack at 5000 K, held it at 3200 K for 4.5 ps, cooled it to 1400 K in 9 ps and then to 100 K, and relaxed it. r²SCAN at 500 eV (PAW, Γ point, dipole correction) then relaxed it for up to 12 steps, towards 0.12 eV/Å. Atoms tagged 0 stayed where the potentials put them, and those tagged 2 moved as one body. The undoped stacks' and crystalline oxides' values were calculated beforehand in the DFT code, with the same PAW files. A threshold shift is the vacuum step of a blank, which is the same stack with a layer of HfO₂, less this stack's.", "check_against_measurements": "This method missed its check: for six elements, differences between mean shifts were 0.32 V off, where 0.25 was allowed and predicting no change gives 0.44. That supports a large change's direction, and not its size. The other quantities are unchecked. No measured shift was compared for In. Measured with Sr alone, in other stacks: the most negative of five caps of unknown dose (Kirsch et al., Applied Physics Letters, 2008), whose shifts were 0.25 to 0.6 V in size (Sivasubramani et al., VLSI Symposium 2007).", "limits": "There is no silicon channel, gate metal or fixed charge, and the layer was put at the interface by hand. The potentials have no explicit long-range electrostatics. PET-MAD's energies favour large dipoles more than r²SCAN's do, so it probably exaggerates differences between layers. The slab's free faces can set its gap. The melt's height is fixed by an assumed volume for each oxide, which the added thickness mostly repeats.", "note": "This is one small glass. Its step scatters from glass to glass by 0.6 to 1.2 V, depending on the layer, so only the mean of many is a prediction. A state's shares are as the DFT code divides it among the atoms, and another division would give other shares.", "zero_of_the_shifts": "The blank only adds HfO₂ to HfO₂, which should shift nothing, yet its vacuum step lies 0.26 ± 0.05 V from that of the stack with no layer, for an unknown cause. So the zero of these shifts is unsure by about that much, and those from the blank were mostly more negative than the measured ones.", "threshold_shift_of_all_cells_V": {"mean": -0.814, "standard_error": 0.07, "cells": 127, "mean_from_the_stack_with_no_layer": -0.549}, "r2SCAN": {"vacuum_step_hafnia_less_silica_eV": 0.75, "slab_gap_eV": 3.168, "highest_filled_state_shares": {"O": 0.95, "Si": 0.0, "Hf": 0.04, "In": 0.0, "Sr": 0.01}, "lowest_empty_state_shares": {"O": 0.67, "Si": 0.18, "Hf": 0.01, "In": 0.07, "Sr": 0.07}, "threshold_shift_V": -3.136, "largest_force_left_eV_per_angstrom": 0.071, "dopants": {"In": {"effective_coordination_number": 4.91, "oxygen_bond_angstrom": 2.133, "share_of_its_oxygens_on_Si": 0.44, "share_of_its_oxygens_on_Hf": 0.56}, "Sr": {"effective_coordination_number": 4.22, "oxygen_bond_angstrom": 2.453, "share_of_its_oxygens_on_Si": 0.81, "share_of_its_oxygens_on_Hf": 0.12}}, "Si_O_Si_bridges": 42, "oxygens_on_one_Si": 12, "O_O_bonds": 0}, "structure_from_the_learned_potentials": {"cell_angstrom": [10.5, 10.5, 29.0], "elements": "O Si Si Si O O O Si O O O Si Si O Si O Si Si Si O Si O O Si O O O Si Si O O O O O Si O O Si O O Si O O O O Si O O Si O O O O Si O Si O O O Si Si O O Si O O O O O O O O Hf O O Hf O O O O Hf O O Hf Hf O Hf O O O Hf O Hf O O O O O Hf O Hf O O O Hf O O Hf O O Hf Hf O O Hf O O O O Hf Hf O O O O Hf O Hf O O Hf O O O Hf O O O Hf O Hf O O Hf In O O Sr O O O O O Sr O Sr O In O In In Sr", "tags": "111000111110010001101110010110011100010110000011001010110000011100100001212122111212211222111112212121112212111121222211221111222212112222221121111111111111111111", "positions_angstrom": [[10.442, 0.23, 14.863], [3.24, 3.559, 11.43], [6.402, 7.416, 9.264], [1.159, 3.825, 6.02], [6.919, 7.622, 6.036], [6.469, 1.469, 6.257], [10.093, 4.01, 9.916], [9.47, 2.643, 10.64], [7.967, 0.395, 13.659], [7.935, 10.409, 11.027], [1.38, 8.511, 13.99], [8.874, 3.632, 6.346], [10.361, 4.846, 8.521], [2.501, 2.089, 11.128], [3.841, 4.795, 5.824], [1.033, 4.197, 7.607], [7.846, 0.888, 6.935], [7.28, 0.944, 10.003], [4.662, 9.956, 9.965], [4.77, 3.497, 5.425], [6.954, 6.996, 12.219], [10.002, 1.246, 10.002], [9.941, 9.511, 12.575], [8.081, 8.376, 6.92], [1.217, 0.791, 8.257], [7.869, 5.95, 13.159], [1.856, 8.238, 7.438], [1.835, 7.584, 15.335], [0.433, 0.037, 9.417], [8.982, 2.022, 6.639], [10.392, 9.069, 8.889], [5.445, 6.579, 12.392], [5.408, 8.505, 9.992], [5.856, 5.507, 15.022], [2.26, 1.358, 7.154], [3.602, 4.779, 7.423], [3.718, 9.927, 8.647], [8.342, 9.849, 12.491], [2.317, 4.683, 5.232], [7.793, 2.475, 10.382], [2.413, 0.53, 11.545], [7.567, 8.204, 8.479], [1.594, 2.268, 6.005], [10.159, 4.002, 5.394], [4.715, 6.122, 5.502], [6.066, 3.047, 6.308], [4.347, 3.318, 12.565], [5.671, 0.738, 9.993], [0.318, 7.854, 7.913], [0.245, 6.421, 8.687], [1.447, 10.147, 10.592], [8.157, 9.908, 6.378], [1.81, 0.359, 13.02], [4.162, 3.597, 8.365], [9.64, 2.856, 12.202], [7.372, 5.137, 14.658], [7.372, 3.883, 5.784], [3.384, 2.216, 7.966], [7.768, 0.681, 8.52], [3.17, 9.232, 7.271], [5.41, 7.195, 6.512], [4.097, 3.874, 9.971], [7.126, 6.619, 10.53], [0.63, 9.924, 13.662], [5.585, 6.609, 8.027], [2.811, 0.039, 6.378], [3.805, 10.143, 11.348], [9.612, 7.793, 6.792], [8.996, 4.578, 7.668], [4.389, 8.449, 6.58], [5.712, 3.369, 7.88], [10.42, 3.609, 14.808], [4.215, 10.46, 23.34], [9.03, 10.42, 17.942], [5.687, 10.461, 21.955], [5.279, 10.384, 19.723], [2.922, 8.718, 23.712], [8.208, 6.96, 21.76], [7.619, 8.616, 16.339], [1.328, 8.56, 20.003], [2.39, 1.719, 17.875], [8.211, 3.46, 21.762], [0.825, 6.139, 17.959], [4.215, 3.461, 23.342], [6.799, 5.214, 22.246], [6.557, 8.658, 20.044], [2.595, 5.046, 18.45], [5.682, 6.962, 21.953], [0.116, 1.71, 23.763], [0.116, 8.712, 23.765], [7.8, 1.782, 18.089], [9.073, 3.652, 17.936], [10.404, 3.446, 19.654], [9.134, 1.762, 19.647], [6.168, 6.794, 17.992], [2.962, 10.462, 21.754], [5.363, 8.71, 23.768], [4.089, 8.734, 19.944], [9.467, 3.46, 23.343], [9.239, 5.159, 19.909], [1.549, 5.215, 22.241], [3.616, 3.034, 18.829], [1.157, 3.485, 17.981], [6.566, 5.251, 20.092], [1.552, 1.713, 22.239], [0.431, 6.964, 21.95], [3.721, 0.2, 18.485], [6.802, 1.711, 22.248], [8.319, 5.34, 15.947], [1.132, 1.762, 20.138], [7.827, 8.73, 18.325], [10.344, 6.852, 19.622], [5.687, 3.462, 21.956], [8.819, 6.928, 18.205], [1.551, 8.713, 22.238], [0.436, 10.463, 21.949], [0.114, 5.212, 23.765], [5.36, 5.212, 23.768], [3.511, 7.076, 18.197], [5.252, 3.563, 19.764], [9.465, 6.962, 23.342], [8.213, 10.455, 21.762], [2.987, 1.8, 16.124], [1.763, 8.454, 16.665], [6.552, 0.069, 18.226], [10.315, 0.045, 19.621], [2.96, 3.463, 21.758], [9.47, 10.459, 23.342], [8.174, 5.214, 23.716], [8.176, 1.713, 23.717], [2.552, 8.96, 18.476], [2.92, 5.217, 23.712], [6.116, 1.737, 20.179], [1.271, 5.129, 20.177], [6.801, 8.712, 22.246], [2.956, 6.971, 21.756], [0.435, 3.464, 21.95], [2.924, 1.714, 23.711], [4.212, 6.963, 23.341], [5.364, 1.711, 23.768], [5.05, 6.996, 19.718], [1.174, 0.049, 18.173], [8.174, 8.711, 23.718], [7.789, 5.216, 18.384], [10.439, 4.853, 16.438], [6.478, 3.466, 18.139], [9.377, 8.732, 19.783], [4.499, 3.236, 15.124], [3.538, 4.823, 16.71], [0.922, 6.26, 15.084], [7.288, 3.621, 14.02], [7.481, 8.468, 12.576], [4.071, 5.257, 19.886], [0.164, 5.037, 12.987], [3.41, 7.288, 14.946], [6.365, 4.084, 11.714], [8.071, 1.66, 16.126], [8.652, 10.171, 15.731], [2.3, 4.822, 11.777], [8.955, 2.301, 14.283], [4.713, 6.518, 16.407], [3.27, 7.152, 12.546]]}, "structure_after_r2SCAN": {"cell_angstrom": [10.5, 10.5, 29.0], "elements": "O Si Si Si O O O Si O O O Si Si O Si O Si Si Si O Si O O Si O O O Si Si O O O O O Si O O Si O O Si O O O O Si O O Si O O O O Si O Si O O O Si Si O O Si O O O O O O O O Hf O O Hf O O O O Hf O O Hf Hf O Hf O O O Hf O Hf O O O O O Hf O Hf O O O Hf O O Hf O O Hf Hf O O Hf O O O O Hf Hf O O O O Hf O Hf O O Hf O O O Hf O O O Hf O Hf O O Hf In O O Sr O O O O O Sr O Sr O In O In In Sr", "tags": "111000111110010001101110010110011100010110000011001010110000011100100001212122111212211222111112212121112212111121222211221111222212112222221121111111111111111111", "positions_angstrom": [[10.294, 0.031, 14.76], [3.167, 3.486, 11.39], [6.4, 7.411, 9.255], [1.159, 3.825, 6.02], [6.919, 7.622, 6.036], [6.469, 1.469, 6.257], [10.075, 3.978, 9.892], [9.45, 2.59, 10.605], [7.867, 0.258, 13.507], [7.855, 10.293, 10.913], [1.29, 8.379, 13.764], [8.874, 3.632, 6.346], [10.361, 4.846, 8.521], [2.438, 2.03, 11.053], [3.841, 4.795, 5.824], [1.033, 4.197, 7.607], [7.846, 0.888, 6.935], [7.244, 0.923, 9.986], [4.655, 9.955, 9.971], [4.77, 3.497, 5.425], [6.917, 6.883, 12.134], [9.971, 1.203, 9.951], [9.92, 9.504, 12.377], [8.081, 8.376, 6.92], [1.217, 0.791, 8.257], [7.767, 5.77, 13.032], [1.856, 8.238, 7.438], [1.704, 7.397, 15.088], [0.438, 0.024, 9.412], [8.982, 2.022, 6.639], [10.392, 9.069, 8.889], [5.386, 6.541, 12.249], [5.418, 8.514, 9.971], [5.721, 5.251, 14.798], [2.26, 1.358, 7.154], [3.602, 4.779, 7.423], [3.718, 9.927, 8.647], [8.311, 9.737, 12.359], [2.317, 4.683, 5.232], [7.772, 2.44, 10.367], [2.39, 0.488, 11.539], [7.567, 8.204, 8.479], [1.594, 2.268, 6.005], [10.159, 4.002, 5.394], [4.715, 6.122, 5.502], [6.066, 3.047, 6.308], [4.248, 3.221, 12.53], [5.632, 0.762, 9.959], [0.318, 7.854, 7.913], [0.245, 6.421, 8.687], [1.469, 10.099, 10.55], [8.157, 9.908, 6.378], [1.743, 0.31, 12.986], [4.162, 3.597, 8.365], [9.647, 2.711, 12.156], [7.252, 4.916, 14.494], [7.372, 3.883, 5.784], [3.384, 2.216, 7.966], [7.768, 0.681, 8.52], [3.17, 9.232, 7.271], [5.41, 7.195, 6.512], [4.08, 3.844, 9.96], [7.116, 6.545, 10.448], [0.559, 9.822, 13.55], [5.585, 6.609, 8.027], [2.811, 0.039, 6.378], [3.803, 10.138, 11.347], [9.612, 7.793, 6.792], [8.996, 4.578, 7.668], [4.389, 8.449, 6.58], [5.712, 3.369, 7.88], [10.341, 3.396, 14.689], [4.022, 10.141, 23.058], [8.823, 10.128, 17.71], [5.494, 10.142, 21.673], [5.092, 10.067, 19.46], [2.73, 8.399, 23.43], [8.015, 6.64, 21.479], [7.465, 8.304, 16.061], [1.125, 8.245, 19.747], [2.177, 1.418, 17.611], [8.018, 3.141, 21.48], [0.675, 5.905, 17.722], [4.022, 3.142, 23.061], [6.606, 4.894, 21.964], [6.362, 8.336, 19.769], [2.422, 4.741, 18.199], [5.49, 6.643, 21.671], [-0.077, 1.391, 23.481], [-0.077, 8.393, 23.483], [7.56, 1.476, 17.926], [8.859, 3.317, 17.726], [10.209, 3.134, 19.411], [8.935, 1.443, 19.432], [5.994, 6.504, 17.738], [2.769, 10.143, 21.472], [5.17, 8.39, 23.486], [3.899, 8.436, 19.702], [9.274, 3.141, 23.061], [9.054, 4.853, 19.66], [1.356, 4.896, 21.959], [3.422, 2.744, 18.538], [0.961, 3.208, 17.721], [6.367, 4.932, 19.821], [1.36, 1.394, 21.958], [0.238, 6.645, 21.668], [3.519, -0.076, 18.264], [6.61, 1.392, 21.966], [8.181, 5.094, 15.786], [0.947, 1.46, 19.854], [7.636, 8.394, 18.065], [10.151, 6.558, 19.394], [5.494, 3.143, 21.674], [8.646, 6.613, 17.964], [1.358, 8.394, 21.956], [0.243, 10.144, 21.667], [-0.079, 4.893, 23.483], [5.168, 4.893, 23.487], [3.337, 6.787, 17.96], [5.048, 3.258, 19.498], [9.272, 6.642, 23.06], [8.02, 10.136, 21.48], [2.833, 1.472, 15.881], [1.654, 8.249, 16.414], [6.337, -0.279, 17.938], [10.119, -0.265, 19.376], [2.767, 3.144, 21.476], [9.277, 10.14, 23.06], [7.981, 4.894, 23.434], [7.983, 1.394, 23.435], [2.371, 8.68, 18.254], [2.727, 4.898, 23.43], [5.984, 1.43, 19.85], [1.083, 4.813, 19.901], [6.608, 8.392, 21.964], [2.763, 6.652, 21.474], [0.242, 3.144, 21.668], [2.731, 1.395, 23.429], [4.019, 6.644, 23.059], [5.171, 1.392, 23.486], [4.857, 6.694, 19.475], [0.974, -0.26, 17.931], [7.981, 8.392, 23.437], [7.607, 4.904, 18.146], [10.292, 4.662, 16.27], [6.245, 3.183, 17.845], [9.167, 8.427, 19.526], [4.474, 2.899, 15.096], [3.358, 4.566, 16.439], [0.753, 6.111, 14.856], [7.228, 3.415, 13.831], [7.534, 8.318, 12.475], [3.884, 4.947, 19.626], [0.092, 4.856, 12.889], [3.271, 7.07, 14.699], [6.245, 4.003, 11.659], [7.821, 1.398, 15.943], [8.452, 9.928, 15.545], [2.217, 4.753, 11.64], [8.864, 2.104, 14.225], [4.533, 6.259, 16.163], [3.185, 7.027, 12.349]]}, "run_times": ["melt and quench of 2 cells with the learned potential PET-MAD, 64 runs (162 atoms): 3,182 to 5,678 s each on 4 vCPUs (AMD EPYC, Intel Xeon).", "r²SCAN relaxation, 128 runs (162 atoms): 132 to 921 s each on 16 vCPUs (AMD EPYC, Intel Xeon).", "HSE06 single point, 4 runs (162 atoms): 503 to 770 s each on 16 vCPUs (AMD EPYC)."]}